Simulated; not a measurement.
{"formula": "Sc5RuPt4", "space_group": "P4/mmm", "property": "Bader charges", "method": {"name": "r²SCAN, with Bader's analysis of the density", "program": "our DFT code", "known_error": "In our tests on over 100 crystals, our DFT code's and VASP's mean charges of an element differed by 0.01 e in the median, and by about 0.3 e at most, in perchlorates, where our DFT code's match a calculation with all the electrons."}, "notes": ["Sites are numbered by element in the order of the structure's list, and are given only where an element's atoms differ by 0.05 e or more.", "A Bader charge is not an oxidation state: in a salt it's usually smaller, and in an alloy it also counts how the atoms share the space.", "Our own script averages the atoms' charges, and gives any maximum of the density on a bond between two like atoms of a non-metal or metalloid to those atoms.", "Electrons between the atoms, as in an electride, count as an atom's unless the density has a maximum there.", "The values leave out spin–orbit coupling."], "values": {"mean_charges_e": {"Sc": 1.64, "Ru": -1.57, "Pt": -1.66}, "charges_of_unlike_sites_e": {"Sc1": 1.69, "Sc2": 1.68, "Sc3": 1.57}, "mean_basin_volumes_Å3": {"Sc": 10.0, "Ru": 23.2, "Pt": 25.1}}, "structure": {"cell": {"a": 3.268, "c": 16.282}, "sites": [["Sc", "1a", 0, 0, 0], ["Sc", "2g", 0, 0, 0.2034], ["Sc", "2g", 0, 0, 0.4058], ["Ru", "1d", 0.5, 0.5, 0.5], ["Pt", "2h", 0.5, 0.5, 0.1026], ["Pt", "2h", 0.5, 0.5, 0.303]], "relaxed_in": "r²SCAN", "starting_structure": "a calculated one from the Alexandria database"}, "ground_state": {"method": "r²SCAN", "program": "our DFT code", "energy_above_hull_meV_per_atom": 15, "magnetic_order": "none"}, "run_times": {"this_property": ["Our DFT code, r²SCAN single point with Bader charges (10 atoms, 484 k-points): 24 s on 4 vCPUs (AMD EPYC)."]}}